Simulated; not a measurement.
{"formula": "MgI2", "space_group": "R-3m", "property": "relaxed structure and formation energy", "method": {"name": "r²SCAN+rVV10", "program": "our DFT code", "known_error": "On layered crystals in our tests, it missed measured formation enthalpies by 0.08 eV per atom and volumes by 1.9% on average. Its competing phases and elements may have used any of our builds. Put on one zero, their energies agreed within 0.13 meV per atom in nine of ten, but about one magnetic run in fifty ended in another state."}, "notes": ["The values with spin–orbit coupling rest on a further run, with no atom moved. All the others leave it out. In our tests on six compounds, our DFT code and VASP differed by 0.01 eV per atom on average in the coupling's effect on the formation energy.", "The hull is built from a list of measured and predicted phases of these elements, in the same method. Most of those were relaxed by a learned potential and then loosely by DFT, which in a few left the potential's cell as it was.", "The formation energy is relative to hcp Mg and solid I₂.", "The gap of a halide in r²SCAN+rVV10 is typically 25 to 35% too narrow, by our tests.", "With spin–orbit coupling a gap in r²SCAN+rVV10 is usually too narrow, so it needn't be nearer the real one than the gap without."], "structure": {"cell": {"a": 4.154, "c": 20.704}, "sites": [["Mg", "3a", 0, 0, 0], ["I", "6c", 0, 0, 0.2527]], "relaxed_in": "r²SCAN+rVV10", "before_relaxation": {"source": "a calculated one from the Alexandria database", "space_group": "C2/m", "cell": {"a": 7.282, "b": 4.203, "c": 8.23, "beta": 107.97}, "sites": [["Mg", "2a", 0, 0, 0], ["I", "4i", 0.2586, 0, 0.7859]]}}, "values": {"formation_energy_eV_per_atom": -1.222, "energy_above_hull_meV_per_atom": 0, "cohesive_energy_eV_per_atom": 2.8, "band_gap_eV": 3.81, "gap_is_direct": false, "least_direct_gap_eV": 4.23, "density_g_per_cm3": 4.48, "volume_Å3_per_atom": 34.38, "magnetic_order": "none", "formation_energy_with_spin_orbit_eV_per_atom": -1.204, "band_gap_with_spin_orbit_eV": 3.47, "least_direct_gap_with_spin_orbit_eV": 3.92, "dimensions_of_bonding": 2, "is_polar": false, "nearest_neighbours_Å": {"Mg–I": 2.92}, "neighbours": {"Mg": "6 I at 2.92 Å [MgI₆ octahedron]", "I": "3 Mg at 2.92 Å"}, "lowest_mixture_of_other_formulas": [{"formula": "MgI3", "space_group": "P6_3/mmc", "share_of_atoms": 0.889, "formation_energy_eV_per_atom": -0.639, "structure_is_from": "the Materials Project"}, {"formula": "Mg", "share_of_atoms": 0.111}], "energy_above_that_mixture_meV_per_atom": -654}, "measured": ["Measured on MgI2 (P-3m1): cohesive energy 2.52 eV per atom (heats of formation).", "Measured on MgI2 (P-3m1): cohesive energy 180 kcal/mol.", "Measured on MgI2 (hexagonal, P-3m1): density 4.43 g/cm³.", "Measured on MgI2 (P-3m1): density 4.43 g/cm³ (298 K).", "Measured on MgI2 (P-3m1): density 4.43 g/cm³ (observed density).", "Measured on MgI2 (P-3m1): formation enthalpy -86 kcal/mol (298 K).", "Measured on MgI2 (P-3m1): formation enthalpy -86.8 kcal/mol (298 K).", "Measured on MgI2 (P-3m1): volume 34.18 Å³/atom (150 K, diffraction)."], "notes_on_the_results": {"notes": ["DFT reaches this structure both by itself and after a learned potential has taken the relaxation's first steps. No distortion of lower symmetry was looked for, except any that an order of spins or orbitals brings, so the crystal may be unstable against one.", "The crystal's relaxation began in space group C2/m with 3 atoms in the primitive cell, and ended within 0.03 Å of the higher symmetry of space group R-3m.", "Through its 6 I, Mg shares edges with 6 Mg.", "The strongest bonds, judged by their lengths, form layers, and the shortest contact between those is I–I at 4.30 Å.", "Another structure of this formula, a measured one (COD 2013551) in space group P-3m1, is level with the crystal, and has nearly the same volume.", "The relaxed crystal is itself among the listed phases, one built by analogy with a form of MgCl₂.", "No moments survive from a start with parallel spins.", "The band gap is indirect, from Γ to the zone-boundary point k = (0, 0.5, 1). The least direct gap lies at the zone-boundary point k = (0, 0.5, 1). Here k is in the reciprocal axes of the conventional cell."]}, "run_times": {"relaxation_and_ground_state": ["The learned potential PET-MAD, first guess at the structure, which DFT may not use (3 atoms): 9 s on 4 vCPUs (AMD EPYC).", "Our DFT code, r²SCAN+rVV10 single point, 3 runs (3 atoms): from 7 s (64 k-points) to 12 s (72 k-points, spin-polarised) on 4 vCPUs (Intel Xeon), summing to 31 s.", "Our DFT code, r²SCAN+rVV10 relaxation, 3 runs (3 atoms): from 9 s (64 k-points, 5 steps) to 13 s (100 k-points, 6 steps) on 4 vCPUs (Intel Xeon), summing to 33 s.", "Our DFT code, r²SCAN+rVV10 relaxation (3 atoms, 405 k-points, 2 steps): 9 s on 16 vCPUs (Intel Xeon).", "Our DFT code, r²SCAN+rVV10 single point with band energies, 2 runs (3 atoms, 96 k-points): 7 s (bands at 40 k-points) and 11 s (bands at 162 k-points) on 4 vCPUs (Intel Xeon).", "Our DFT code, r²SCAN+rVV10+SOC single point with band energies (3 atoms, 64 k-points, bands at 11 k-points): 11 s on 4 vCPUs (Intel Xeon).", "Our DFT code, r²SCAN+rVV10+SOC single point with band energies (3 atoms, 64 k-points, with a search for the band edges over many further k-points): 6 s on 16 vCPUs (Intel Xeon).", "Together these used 11 vCPU-minutes."]}}